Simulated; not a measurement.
{"formula": "KBC4O8", "space_group": "Cmcm", "property": "orbital make-up of the electronic states", "method": {"name": "r²SCAN, with Löwdin's projections of the states", "program": "our DFT code", "known_error": "In our tests on 61 crystals, our DFT code and VASP agreed within 0.05 eV on a centre and 1 point on a share nine times in ten, but another choice of orbitals often changes a share by 10 to 60% of itself, and typically moves a centre by 0.1 eV, or by 0.3 for an early metal's d and 0.7 for a metal's p."}, "notes": ["Our DFT code projects the states on free atoms' orbitals, made orthogonal by Löwdin's method, and our own script averages over energy, so counts and shares are approximate.", "A shell's centre is the mean energy of the middle 80% of its filled states, over all its element's atoms, and its marks are the means around their 10% and 90% points. Its count includes its share of the bonds, so a formally empty shell has one too.", "Energies are from the valence-band top, and states are counted down to −12 eV, or −17 for K 3p. A shell may have gaps between its marks, so its centre is a mean and needn't be a level. Weight in a distant band can pull a mark far out, and the centre too.", "The shares of the highest filled and the lowest empty state are means over any states that are degenerate with them. Those within 0.3 eV can differ, since a flatter band nearby can outweigh that state.", "The rest of the states lies in shells that aren't named, such as most elements' outer s, or in no orbital, as between the atoms. Most metals' empty p shells aren't projected on, so their neighbours' counts and shares take in part of that weight.", "The remaining notes are on the crystal's structure and ground state.", "The gap in r²SCAN is typically 20 to 30% too narrow, by our tests."], "caution": "Some of these results are doubtful; see the notes after them.", "structure": {"cell": {"a": 8.243, "b": 10.974, "c": 8.184}, "sites": [["K", "4c", 0, 0.0686, 0.25], ["B", "4c", 0, 0.5695, 0.25], ["C", "8f", 0, 0.2346, 0.6561], ["C", "8g", 0.0932, 0.373, 0.25], ["O", "8f", 0, 0.1458, 0.5697], ["O", "8f", 0, 0.3493, 0.6069], ["O", "8g", 0.1425, 0.4877, 0.25], ["O", "8g", 0.1773, 0.2834, 0.25]], "relaxed_in": "r²SCAN", "starting_structure": "a measured one from the Crystallography Open Database"}, "values": {"filled_shells": {"K 3p": {"electrons_per_atom": 6.0, "centre_eV": -10.56, "lower_mark_eV": -10.7, "upper_mark_eV": -10.4}, "B 2p": {"electrons_per_atom": 1.1, "centre_eV": -7.33, "lower_mark_eV": -8.8, "upper_mark_eV": -2.9}, "C 2p": {"electrons_per_atom": 1.9, "centre_eV": -6.47, "lower_mark_eV": -10.8, "upper_mark_eV": -2.8}, "O 2p": {"electrons_per_atom": 4.7, "centre_eV": -3.63, "lower_mark_eV": -8.3, "upper_mark_eV": -0.7}}, "shares_within_0.3_eV_of_the_valence_band_top_percent": {"O 2p": 85, "C 2p": 7, "the rest": 8}, "shares_within_0.3_eV_of_the_conduction_band_bottom_percent": {"O 2p": 47, "C 2p": 47, "B 2p": 1, "the rest": 5}, "shares_of_the_highest_filled_state_percent": {"O 2p": 86, "C 2p": 7, "the rest": 8}, "shares_of_the_lowest_empty_state_percent": {"O 2p": 46, "C 2p": 46, "B 2p": 1, "the rest": 6}}, "ground_state": {"method": "r²SCAN", "program": "our DFT code", "energy_above_hull_meV_per_atom": 77, "magnetic_order": "none"}, "notes_on_the_results": {"notes": ["What a shell has below the lowest energy that is counted, as in the 2s bands of N, O and F, is left out, so its count can be short. That limit may run through a band here, so the marks and centres of C 2p may depend on it.", "The highest energy at which K 3p holds most of the states is −10.42 eV, with no empty range between that and the next filled states."]}, "run_times": {"this_property": ["Our DFT code, r²SCAN single point with density of states (28 atoms, 48 k-points, 567-point k-mesh for the density of states): 31 s on 16 vCPUs (AMD EPYC)."]}}